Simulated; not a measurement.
{"formula": "Mg12PdCu6", "space_group": "Im-3", "property": "plasma frequency and Fermi velocity", "method": {"name": "r²SCAN", "program": "The DFT code and BoltzTraP2 26.3.1", "known_error": "In our tests on 28 metals, its plasma frequencies missed the measured ones by 13% in the median and were mostly too high, most of all in the magnets Fe and FeSn, at 1.7 and 2.6 times the measured."}, "notes": ["BoltzTraP2 interpolated the bands from 647 irreducible k-points. The sums over the Fermi surface are at 300 K, without spin–orbit coupling. The plasma frequency is Drude's, unscreened. All electrons are taken to have one mean free path λ, which isn't calculated. Correlations that make electrons heavier are left out."], "structure": {"cell": {"a": 8.735}, "sites": [["Mg", "24g", 0, 0.1791, 0.2793], ["Pd", "2a", 0, 0, 0], ["Cu", "12e", 0.1362, 0, 0.5]], "relaxed_in": "r²SCAN", "starting_structure": "a calculated one from the Alexandria database"}, "values": {"plasma_frequency_eV": 4.76, "rms_fermi_velocity_1e5_m_per_s": 7.55, "resistivity_times_mean_free_path_1e-16_ohm_m2": 18.0}, "ground_state": {"method": "r²SCAN", "program": "dft", "energy_above_hull_meV_per_atom": 91, "magnetic_order": "none"}, "notes_on_the_results": {"notes": ["On their own k-mesh, these sums have 0.27 states per eV and atom at the Fermi level."]}, "run_times": {"this_property": ["r²SCAN single point with band energies, 9 runs (19 atoms, 6×6×6 k-mesh): from 11 s (bands at 18 k-points) to 57 s (bands at 647 k-points) on 16 vCPUs, summing to 5.0 min.", "BoltzTraP2, band interpolation and Boltzmann transport, 5 runs (19 atoms, 7 bands): from 6 s (18 irreducible k-points) to 12 s (647 irreducible k-points) on 4 vCPUs (AMD EPYC), summing to 43 s.", "Together these used 83 vCPU-minutes."]}}